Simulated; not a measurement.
{"formula": "Tl3Np3GeS8", "space_group": "R-3m", "property": "band gap", "method": {"name": "HSE06, without phonons or spin–orbit coupling", "program": "dft", "known_error": "We have no test on such magnets, and in our tests on four magnetic dioxides of actinides HSE06 missed the measured gap by 0.3 eV on average."}, "notes": ["Spin–orbit coupling, which is left out, may narrow this gap.", "In our tests on 202 insulators with thallium, it took 0.15 eV off the gap in the median, and up to 1.0.", "HSE06 with spin–orbit coupling isn't set up here for magnets.", "The remaining notes are on the crystal's structure and ground state.", "A partly filled 5f shell has several states in r²SCAN, and a calculation can end in one that is up to 0.1 eV per atom above the lowest, with another gap and another ranking of the magnetic orders.", "The ground state's moments on neptunium are the spins alone, without the orbital moments that spin–orbit coupling brings. The real moments on neptunium, and their order, may be quite different, or they may vanish.", "r²SCAN puts the filled 5f levels of neptunium too high and the empty ones too low, so the real gap may be much wider than r²SCAN's.", "r²SCAN+rVV10 can choose the wrong magnetic order, or give one to a crystal that really has none."], "caution": "The crystal's structure or ground state is in some doubt; see the notes after the results.", "structure": {"cell": {"a": 8.051, "c": 22.003}, "sites": [["Tl", "9d", 0.5, 0, 0.5], ["Np", "9e", 0.5, 0, 0], ["Ge", "3a", 0, 0, 0], ["S", "6c", 0, 0, 0.2658], ["S", "18h", 0.167, 0.833, 0.6028]], "relaxed_in": "r²SCAN+rVV10", "starting_structure": "a calculated one from the Alexandria database"}, "values": {"band_gap_eV": 1.03, "gap_type": null, "least_direct_gap_eV": null, "band_gap_with_spin_orbit_eV": null}, "ground_state": {"method": "r²SCAN+rVV10", "program": "dft", "energy_above_hull_meV_per_atom": 97, "band_gap_eV": 0.27, "magnetic_order": "ferromagnetic", "kind_of_order_is_decided_in_this_method": false}, "notes_on_the_results": {"notes": ["Whether the gap is direct is left open, since the calculated cell, of 30 atoms, is nearly 2 copies of a smaller one, whose bands it folds together.", "The remaining notes are on the crystal's structure and ground state.", "The magnetic order is undecided, since an order that lay near or below parallel spins in rougher runs has no final run on this structure.", "A distortion to a lower symmetry strains the crystal by up to 0.4% and shifts atoms by up to 0.05 Å, which is averaged out in the structure that is given."]}, "run_times": {"this_property": ["HSE06 single point with band energies, 2 runs (30 atoms, 12 k-points, bands at 9 k-points, spin-polarised): 28 to 37 min each on 32 vCPUs.", "PBEsol+U single point, 2 runs (30 atoms, 4 k-points, spin-polarised): 62 s to 15 min each on 4 vCPUs (Intel Xeon).", "PBEsol+U search for the lowest filling of the orbitals (30 atoms, 4 k-points, spin-polarised, light settings): 20 min on 16 vCPUs (Intel Xeon).", "Together these used 41 vCPU-hours."]}}